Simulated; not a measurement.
{"series": "Binding of C₆H₄O₂²⁻, to give M(III) with 3 × catecholate, at a net charge of −3", "what_changes": "the element M", "about": "These values are gathered from the members' own records, and the series may have further members that aren't given here. A pair of members is compared in the methods that have both. The methods disagree on it if two put it in opposite orders, each by more than any stated margin, and it's otherwise too close to tell if one is within that margin. Signs are counted likewise. A percentage is null where the mean size is within the margin. Agreement between methods doesn't show that they're right.", "quantities": [{"quantity": "log₁₀ K of binding, with 12 outer waters", "methods_and_checks": ["Single points in def2-TZVPD and SMD water, with any CCSD(T) in a local approximation (DLPNO) and near its basis limit, on B3LYP-D4's structures and vibrations of the lowest forms that a learned potential proposed, at 25 °C. Any CCSD(T) has ωB97M-V's outer waters. All methods share their arrangements, which scatter by about 6 kJ/mol a solute, so small differences between members may be chance. Against 553 binding constants that were measured, or follow from measured constants, ωB97M-V's values with 12 outer waters were 2.5 powers of ten off on average (50% of their mean size), with a mean error of +1.8. The other methods' average misses were: PBE0-D3(BJ) 3.3, r²SCAN-D4 2.9, CCSD(T) 2.5 (on 131). Between like-charged cases that differ only in the ion or the ligand, the 2741 changes were off by 67% of their measured mean size, and 92% of the 1754 of a power of ten or more had the right sign. Within one oxidation state, the 2708 changes were off by 67% of their measured mean size, and 92% of the 1736 of a power of ten or more had the right sign. The check of ωB97M-V, whose marks were 2 powers of ten, 50% and 85%, was missed."], "members": [{"member": "Al", "note": "[Al(C₆H₄O₂)₂(H₂O)₂]⁻ + C₆H₄O₂²⁻ ⇌ [Al(C₆H₄O₂)₃]³⁻ + 2 H₂O.", "ωB97M-V": 12.7, "PBE0-D3(BJ)": 10.9, "r²SCAN-D4": 9.5}, {"member": "Fe", "note": "[Fe(C₆H₄O₂)₂(H₂O)₂]⁻ + C₆H₄O₂²⁻ ⇌ [Fe(C₆H₄O₂)₃]³⁻ + 2 H₂O.", "ωB97M-V": 11.3, "PBE0-D3(BJ)": 10.8, "r²SCAN-D4": 9.9}, {"member": "Ga", "note": "[Ga(C₆H₄O₂)₂(H₂O)]⁻ + C₆H₄O₂²⁻ ⇌ [Ga(C₆H₄O₂)₃]³⁻ + H₂O.", "ωB97M-V": 12.9, "PBE0-D3(BJ)": 9.7, "r²SCAN-D4": 11.0}, {"member": "Ru", "note": "[Ru(C₆H₄O₂)₂(H₂O)₂]⁻ + C₆H₄O₂²⁻ ⇌ [Ru(C₆H₄O₂)₃]³⁻ + 2 H₂O.", "ωB97M-V": 8.1, "PBE0-D3(BJ)": 5.8, "r²SCAN-D4": 5.0}, {"member": "In", "note": "[In(C₆H₄O₂)₂(H₂O)₂]⁻ + C₆H₄O₂²⁻ ⇌ [In(C₆H₄O₂)₃]³⁻ + 2 H₂O.", "ωB97M-V": 12.0, "PBE0-D3(BJ)": 10.3, "r²SCAN-D4": 9.4}], "agreement": {"margin": 0.5, "all methods": {"on_each_member's_sign": {"agree": 5, "disagree": 0}, "on_each_pair's_order": {"agree": 4, "disagree": 3, "too_close_to_tell": 3}}, "PBE0-D3(BJ) against ωB97M-V": {"on_each_member's_sign": {"agree": 5, "disagree": 0}, "on_each_pair's_order": {"agree": 5, "disagree": 2, "too_close_to_tell": 3}, "mean_difference": -1.9, "mean_absolute_difference_as_percent_of_the_mean_size": 16.7, "mean_absolute_difference_in_changes_between_members_as_percent_of_their_mean_size": 54.5}, "r²SCAN-D4 against ωB97M-V": {"on_each_member's_sign": {"agree": 5, "disagree": 0}, "on_each_pair's_order": {"agree": 6, "disagree": 0, "too_close_to_tell": 4}, "mean_difference": -2.44, "mean_absolute_difference_as_percent_of_the_mean_size": 21.4, "mean_absolute_difference_in_changes_between_members_as_percent_of_their_mean_size": 43.6}}}, {"quantity": "log₁₀ K of binding, with no outer waters", "methods_and_checks": ["Single points in def2-TZVPD and SMD water, with any CCSD(T) in a local approximation (DLPNO) and near its basis limit, on B3LYP-D4's structures and vibrations of the lowest forms that a learned potential proposed, at 25 °C. Each species' form was chosen by ωB97M-V, allowing for outer waters, and so needn't be its lowest without them, or in another method. Against 553 binding constants that were measured, or follow from measured constants, ωB97M-V's values with no outer waters were 9.3 powers of ten off on average (185% of their mean size), with a mean error of +9.3. The other methods' average misses were: PBE0-D3(BJ) 10.0, r²SCAN-D4 10.1, LC-ωPBE-D3(BJ) 10.4, CCSD(T) 9.1 (on 188). Between like-charged cases that differ only in the ion or the ligand, the 2741 changes were off by 121% of their measured mean size, and 93% of the 1754 of a power of ten or more had the right sign. Within one oxidation state, the 2708 changes were off by 120% of their measured mean size, and 93% of the 1736 of a power of ten or more had the right sign. The check of ωB97M-V, whose marks were 2 powers of ten, 50% and 85%, was missed."], "members": [{"member": "Al", "note": "[Al(C₆H₄O₂)₂(H₂O)₂]⁻ + C₆H₄O₂²⁻ ⇌ [Al(C₆H₄O₂)₃]³⁻ + 2 H₂O.", "ωB97M-V": 21.3, "PBE0-D3(BJ)": 20.6, "r²SCAN-D4": 20.8, "LC-ωPBE-D3(BJ)": 21.5}, {"member": "Fe", "note": "[Fe(C₆H₄O₂)₂(H₂O)₂]⁻ + C₆H₄O₂²⁻ ⇌ [Fe(C₆H₄O₂)₃]³⁻ + 2 H₂O.", "ωB97M-V": 20.2, "PBE0-D3(BJ)": 19.1, "r²SCAN-D4": 18.9, "LC-ωPBE-D3(BJ)": 20.1}, {"member": "Ga", "note": "[Ga(C₆H₄O₂)₂(H₂O)]⁻ + C₆H₄O₂²⁻ ⇌ [Ga(C₆H₄O₂)₃]³⁻ + H₂O.", "ωB97M-V": 20.7, "PBE0-D3(BJ)": 19.0, "r²SCAN-D4": 20.9, "LC-ωPBE-D3(BJ)": 19.7}, {"member": "Ru", "note": "[Ru(C₆H₄O₂)₂(H₂O)₂]⁻ + C₆H₄O₂²⁻ ⇌ [Ru(C₆H₄O₂)₃]³⁻ + 2 H₂O.", "ωB97M-V": 20.2, "PBE0-D3(BJ)": 19.3, "r²SCAN-D4": 19.7, "LC-ωPBE-D3(BJ)": 20.5}, {"member": "In", "note": "[In(C₆H₄O₂)₂(H₂O)₂]⁻ + C₆H₄O₂²⁻ ⇌ [In(C₆H₄O₂)₃]³⁻ + 2 H₂O.", "ωB97M-V": 20.2, "PBE0-D3(BJ)": 19.3, "r²SCAN-D4": 19.7, "LC-ωPBE-D3(BJ)": 20.4}, {"member": "Ce", "note": "[Ce(C₆H₄O₂)₂(H₂O)₄]⁻ + C₆H₄O₂²⁻ ⇌ [Ce(C₆H₄O₂)₂(C₆H₅O₂)(OH)]³⁻ + 3 H₂O.", "ωB97M-V": 14.1, "PBE0-D3(BJ)": 12.9, "r²SCAN-D4": 12.8, "LC-ωPBE-D3(BJ)": 15.0}], "agreement": {"margin": 0.5, "all methods": {"on_each_member's_sign": {"agree": 6, "disagree": 0}, "on_each_pair's_order": {"agree": 8, "disagree": 2, "too_close_to_tell": 5}}, "PBE0-D3(BJ) against ωB97M-V": {"on_each_member's_sign": {"agree": 6, "disagree": 0}, "on_each_pair's_order": {"agree": 9, "disagree": 0, "too_close_to_tell": 6}, "mean_difference": -1.08, "mean_absolute_difference_as_percent_of_the_mean_size": 5.6, "mean_absolute_difference_in_changes_between_members_as_percent_of_their_mean_size": 16.3}, "r²SCAN-D4 against ωB97M-V": {"on_each_member's_sign": {"agree": 6, "disagree": 0}, "on_each_pair's_order": {"agree": 8, "disagree": 0, "too_close_to_tell": 7}, "mean_difference": -0.65, "mean_absolute_difference_as_percent_of_the_mean_size": 3.7, "mean_absolute_difference_in_changes_between_members_as_percent_of_their_mean_size": 26.4}, "LC-ωPBE-D3(BJ) against ωB97M-V": {"on_each_member's_sign": {"agree": 6, "disagree": 0}, "on_each_pair's_order": {"agree": 9, "disagree": 0, "too_close_to_tell": 6}, "mean_difference": 0.0833, "mean_absolute_difference_as_percent_of_the_mean_size": 2.3, "mean_absolute_difference_in_changes_between_members_as_percent_of_their_mean_size": 28.5}}}, {"quantity": "the product's shortest bond from the centre to that ligand, in Å", "methods_and_checks": ["B3LYP-D4 in C-PCM water, with no outer waters. Each species' form was chosen by ωB97M-V, allowing for outer waters, and so needn't be its lowest without them, or in another method."], "members": [{"member": "Al", "note": "In [Al(C₆H₄O₂)₃]³⁻.", "B3LYP-D4": 1.922}, {"member": "Fe", "note": "In [Fe(C₆H₄O₂)₃]³⁻.", "B3LYP-D4": 2.049}, {"member": "Ga", "note": "In [Ga(C₆H₄O₂)₃]³⁻.", "B3LYP-D4": 2.004}, {"member": "Ru", "note": "In [Ru(C₆H₄O₂)₃]³⁻.", "B3LYP-D4": 2.04}, {"member": "In", "note": "In [In(C₆H₄O₂)₃]³⁻.", "B3LYP-D4": 2.188}, {"member": "Ce", "note": "In [Ce(C₆H₄O₂)₂(C₆H₅O₂)(OH)]³⁻.", "B3LYP-D4": 2.407}]}]}